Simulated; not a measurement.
{"formula": "In2AsP", "space_group": "R3m", "property": "point defect", "of": {"defect": "interstitial H"}, "method": {"name": "r²SCAN+rVV10 supercell at one k-point, searched from several starting structures in PBEsol, corrected for its size, and set against HSE06's band edges", "program": "VASP 6.6.1, with our DFT code for the band edges and the permittivity, and pydefect 0.10.1 for the correction", "known_error": "Hydrogen's levels were 0.07 eV from measured ones on average in eight semiconductors; formation energies were 0.5 eV off for Schottky and Frenkel pairs, nearly all in halides, and a like calculation of neutral oxygen vacancies was 0.8 eV off."}, "notes": ["Charges from +1 to −1 were calculated, in a supercell of 48 atoms whose images lie 11.2 Å apart. There, at one mean-value k-point, away from Γ, VASP relaxed twelve defect structures with PBEsol, and then, with r²SCAN+rVV10, the best at each charge that the defect held. A relaxation stops, often at its first step in the second functional, once it is predicted to gain under 4 meV more in the first or 8 meV in the second, and that gain is counted. One that runs out of steps may have up to 50 meV left. The size correction (after Kumagai and Oba) uses a static permittivity of 13.9 to 14.0 by axis. Across a direct gap of only 0.54 eV that permittivity may be too large, and so the correction too small.", "H₂ is taken as no richer than at 1000 K and 1 bar, and all else is at 0 K.", "Only its likeliest places were calculated, so a lower one may have been missed. Only the nearest neighbours are listed, so longer bonds may be left out."], "caution": "Some of these results are doubtful; see the notes after them.", "values": {"host_band_gap_eV": 0.83, "stable_charges": [1, 0], "transition_levels": [{"charges": "+1/0", "above_valence_band_eV": 0.82, "below_conduction_band_eV": 0.01, "kind": "shallow donor"}], "formation_energy_with_fermi_level_at_valence_band_top_eV": {"+1": 1.04, "0": 1.86, "-1": 2.96}, "formation_energy_with_fermi_level_in_mid_gap_eV": 1.45, "growth_for_these_energies": {"favours_the_defect": "most", "chemical_potentials_from_elements_at_0_K_eV": {"H": -0.71}, "in_equilibrium_with": ["H₂ gas at 1000 K and 1 bar"]}}, "structure": {"cell": {"a": 4.23, "c": 20.728}, "sites": [["In", "3a", 0, 0, 0], ["In", "3a", 0, 0, 0.4955], ["As", "3a", 0, 0, 0.6224], ["P", "3a", 0, 0, 0.1231]], "relaxed_in": "r²SCAN+rVV10", "starting_structure": "a calculated one from the Alexandria database"}, "ground_state": {"method": "r²SCAN+rVV10", "program": "our DFT code", "energy_above_hull_meV_per_atom": 6, "magnetic_order": "none"}, "notes_on_the_results": {"notes": ["Aligned by the mean electrostatic potential, HSE06's valence-band top lies 0.18 eV below r²SCAN+rVV10's, and its conduction-band bottom 0.14 eV above r²SCAN+rVV10's, whose gap is 0.51 eV with the supercell's settings. Unless it is said below, a deep level stays put while those edges move, so its depth changes by that edge's shift.", "The level (+1/0) is shallow: no deeper state of its electron was found by a search that began in PBEsol, and a hydrogen-like model with a calculated band mass of 0.069 free-electron masses binds it by under 0.01 eV. No negative state was found to be stable in the gap (though the crossing (+1/−1) lies only 0.13 eV inside the conduction band).", "At a charge of +1, it has 1 P at 1.41 Å.", "At a charge of −1 it or the atoms near it can rearrange, but the best such structure that was found misses being stable by 0.27 eV where it comes nearest: it has 2 In at 2.09 to 2.16 Å.", "Another form of this crystal is 4 meV per atom lower, so this one may be unstable to a distortion that this supercell can't hold.", "The remaining notes are on the crystal's structure and ground state.", "At its size, the gap in r²SCAN+rVV10 is typically 20 to 40% too narrow, by our tests, and can be under half the real one."]}, "run_times": {"this_property": ["Our DFT code, r²SCAN single point, 2 runs (4 atoms): 6 s (108 k-points) and 7 s (392 k-points) on 4 vCPUs (AMD EPYC).", "Our DFT code, r²SCAN single point with band energies, 5 runs (4 atoms): from 6 s (242 k-points, bands at 19 k-points) to 13 s (242 k-points, bands at 150 k-points) on 4 vCPUs (AMD EPYC), summing to 38 s.", "Our DFT code, HSE06 single point with band energies (4 atoms, 196 k-points, bands at 2 k-points): 26 s on 16 vCPUs (AMD EPYC).", "Our DFT code, r²SCAN DFPT Γ-point phonons, permittivity and Born charges with their ground state (4 atoms, 392 k-points, further k-points of its own for the field's response): 47 s on 16 vCPUs (AMD EPYC).", "pydefect, finite-size charge corrections, 14 runs: 2 to 4 s each on 4 vCPUs (AMD EPYC), summing to 35 s.", "Its runs, timed or not, include those on the perfect crystal, and any on an element, but not those behind its hull of competing phases."]}}